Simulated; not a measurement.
{"formula": "AgMnI4", "space_group": "I-4", "property": "Bader charges", "method": {"name": "r²SCAN+U+rVV10 (U = 1.7 eV on Mn), with Bader's analysis of the density", "program": "our DFT code", "known_error": "In our tests on over 100 crystals, our DFT code's and VASP's mean charges of an element differed by 0.01 e in the median, and by about 0.3 e at most, in perchlorates, where our DFT code's match a calculation with all the electrons."}, "notes": ["A Bader charge is not an oxidation state: in a salt it's usually smaller, and in an alloy it also counts how the atoms share the space.", "Our own script averages the atoms' charges, and gives any maximum of the density on a bond between two like atoms of a non-metal or metalloid to those atoms.", "Electrons between the atoms, as in an electride, count as an atom's unless the density has a maximum there.", "The values leave out spin–orbit coupling.", "The remaining notes are on the crystal's structure and ground state.", "r²SCAN+U+rVV10 can choose the wrong magnetic order, or give one to a crystal that really has none."], "caution": "The crystal's structure or ground state is in some doubt; see the notes after the results.", "structure": {"cell": {"a": 6.144, "c": 11.591}, "sites": [["Ag", "2a", 0, 0, 0], ["Mn", "2c", 0, 0.5, 0.25], ["I", "8g", 0.2401, 0.2179, 0.3729]], "relaxed_in": "r²SCAN+U+rVV10 (U = 1.7 eV on Mn)", "starting_structure": "a calculated one from the Alexandria database"}, "values": {"mean_charges_e": {"Ag": 0.35, "Mn": 1.15, "I": -0.37}, "mean_basin_volumes_Å3": {"Ag": 23.9, "Mn": 15.8, "I": 44.8}}, "ground_state": {"method": "r²SCAN+U+rVV10", "program": "our DFT code", "energy_above_hull_meV_per_atom": 104, "magnetic_order": "ferromagnetic"}, "notes_on_the_results": {"notes": ["The remaining notes are on the crystal's structure and ground state.", "The Mn ions lie on a symmetry axis and, by a rough count from the net moment, may have their d level partly filled. Uniform strains that split it led to no clearly lower state, but no run started from a Jahn–Teller distortion that alternates from ion to ion. So r²SCAN+U+rVV10 could have missed a gap that needs such a distortion, or an order of the orbitals or charges.", "The crystal comes out as a metal with its U, which suits insulators: a U favours moments, and an order of charges or orbitals that would open a gap can be missed."]}, "run_times": {"this_property": ["Our DFT code, r²SCAN+U+rVV10 single point with Bader charges (6 atoms, 8×8×8 k-mesh, spin-polarised): 25 s on 16 vCPUs (AMD EPYC)."]}}